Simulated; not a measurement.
{"formula": "CsBa2SnS4Cl", "space_group": "P2_1/c", "property": "formation and cohesive energy", "units": {"formation energy": "eV per atom", "cohesive energy": "eV per atom"}, "notes": ["The measured volume is a single paper's, mostly at room temperature, and other papers' can differ from it by 1 or 2%.", "These energies are for 0 K, without zero-point motion, and without spin–orbit coupling unless their method names it.", "The starting structure is a measured one from the Crystallography Open Database, with 36 atoms in the primitive cell.", "A method without structure_from relaxed the crystal itself. Its time sums all of its runs on this crystal, with any search of magnetic orders. A method with structure_from starts from that ground state, whose runs its time leaves out, and so does one with relaxed_again_from, which then relaxes the crystal by its own method. Runs on elements and free atoms, which many crystals share, are mostly left out too. Machines differ, so like runs' times can differ severalfold. K-points are counted before symmetry."], "calculated": {"the local density approximation": [{"method": "LDA", "program": "our DFT code", "notes": ["Its PAW files were made for PBE, and in tests two programs' LDA formation energies typically differed by 0.01 eV per atom, and by 0.02 in oxides."], "values": {"formation energy": -1.665}, "volume_above_measured_percent": -5.4, "vCPU_hours": 1.0, "longest_run": "Our DFT code, LDA single point (36 atoms, 12 k-points, spin-polarised): 65 s on 16 vCPUs (Intel Xeon)"}], "GGAs": [{"method": "BLYP", "program": "our DFT code", "values": {"formation energy": -1.629}, "volume_above_measured_percent": 13.1, "vCPU_hours": 0.83, "longest_run": "Our DFT code, BLYP single point with band energies (36 atoms, 8 k-points, bands at 35 k-points): 74 s on 16 vCPUs (Intel Xeon)"}, {"method": "PBE", "program": "VASP 6.6.1", "values": {"formation energy": -1.582}, "volume_above_measured_percent": 5.5}, {"method": "PBE", "program": "our DFT code", "values": {"formation energy": -1.586}, "volume_above_measured_percent": 5.5, "vCPU_hours": 0.61, "longest_run": "Our DFT code, PBE single point with band energies (36 atoms, 8 k-points, bands at 34 k-points): 37 s on 16 vCPUs (Intel Xeon)"}, {"method": "PBEsol", "program": "our DFT code", "values": {"formation energy": -1.609}, "volume_above_measured_percent": -1.2, "vCPU_hours": 0.83, "longest_run": "Our DFT code, PBEsol single point with band energies (36 atoms, 12 k-points, bands at 49 k-points): 58 s on 16 vCPUs (Intel Xeon)"}, {"method": "PBEsol", "program": "VASP 6.6.1", "values": {"formation energy": -1.605}, "volume_above_measured_percent": -1.2}, {"method": "revPBE", "program": "our DFT code", "values": {"formation energy": -1.528}, "volume_above_measured_percent": 11.1, "vCPU_hours": 0.78, "longest_run": "Our DFT code, revPBE relaxation (36 atoms, 12 k-points, 6 steps): 82 s on 16 vCPUs (Intel Xeon)"}, {"method": "RPBE", "program": "our DFT code", "values": {"formation energy": -1.527}, "volume_above_measured_percent": 13.0, "vCPU_hours": 1.1, "longest_run": "Our DFT code, RPBE single point with band energies (36 atoms, 8 k-points, bands at 35 k-points): 2.4 min on 16 vCPUs (Intel Xeon)"}], "GGAs with dispersion forces": [{"method": "BEEF-vdW", "program": "VASP 6.6.1", "values": {"formation energy": -1.675}, "volume_above_measured_percent": 7.6}, {"method": "optB86b-vdW", "program": "VASP 6.6.1", "values": {"formation energy": -1.709}, "volume_above_measured_percent": 0.4}, {"method": "optB88-vdW", "program": "VASP 6.6.1", "values": {"formation energy": -1.75}, "volume_above_measured_percent": 1.9}, {"method": "PBE+D3", "program": "our DFT code", "values": {"formation energy": -1.665}, "volume_above_measured_percent": 0.6, "vCPU_hours": 0.98, "longest_run": "Our DFT code, PBE+D3 relaxation (36 atoms, 12 k-points, 6 steps): 84 s on 16 vCPUs (Intel Xeon)"}, {"method": "rev-vdW-DF2", "program": "VASP 6.6.1", "values": {"formation energy": -1.691}, "volume_above_measured_percent": 0.9}, {"method": "revPBE+D3", "program": "our DFT code", "values": {"formation energy": -1.674}, "volume_above_measured_percent": 1.0, "vCPU_hours": 1.1, "longest_run": "Our DFT code, revPBE+D3 single point with band energies (36 atoms, 12 k-points, bands at 34 k-points): 82 s on 16 vCPUs (Intel Xeon)"}, {"method": "rVV10", "program": "VASP 6.6.1", "values": {"formation energy": -1.692}, "volume_above_measured_percent": 2.8}, {"method": "vdW-DF-cx", "program": "VASP 6.6.1", "values": {"formation energy": -1.686}, "volume_above_measured_percent": -0.8}, {"method": "vdW-DF2", "program": "VASP 6.6.1", "values": {"formation energy": -1.763}, "volume_above_measured_percent": 10.3}, {"method": "vdW-DF3-opt2", "program": "VASP 6.6.1", "values": {"formation energy": -1.695}, "volume_above_measured_percent": 0.0}], "meta-GGAs": [{"method": "LAK", "program": "VASP 6.6.1", "values": {"formation energy": -1.859}, "volume_above_measured_percent": 5.6}, {"method": "MS2", "program": "VASP 6.6.1", "values": {"formation energy": -1.733}, "volume_above_measured_percent": 2.8}, {"method": "r²SCAN", "program": "our DFT code", "values": {"formation energy": -1.832, "cohesive energy": 4.18}, "volume_above_measured_percent": 3.4, "vCPU_hours": 0.54, "longest_run": "Our DFT code, r²SCAN single point with band energies (36 atoms, 12 k-points, bands at 10 k-points): 26 s on 16 vCPUs (Intel Xeon)"}, {"method": "r²SCAN", "program": "VASP 6.6.1", "values": {"formation energy": -1.832, "cohesive energy": 4.16}, "volume_above_measured_percent": 3.4}, {"method": "r²SCAN", "program": "ABINIT 10.8.3", "values": {"formation energy": -1.82}, "volume_above_measured_percent": 4.2}, {"method": "r²SCAN+D3", "program": "our DFT code", "values": {"formation energy": -1.867}, "volume_above_measured_percent": 1.2, "vCPU_hours": 0.92, "longest_run": "Our DFT code, r²SCAN+D3 single point with band energies (36 atoms, 12 k-points, bands at 56 k-points): 52 s on 16 vCPUs (Intel Xeon)"}, {"method": "r²SCAN+D4", "program": "our DFT code", "values": {"formation energy": -1.848}, "volume_above_measured_percent": 2.0, "vCPU_hours": 1.0, "longest_run": "Our DFT code, r²SCAN+D4 single point with band energies (36 atoms, 12 k-points, bands at 34 k-points): 44 s on 16 vCPUs (Intel Xeon)"}, {"method": "r²SCAN+rVV10", "program": "our DFT code", "values": {"formation energy": -1.866, "cohesive energy": 4.35}, "volume_above_measured_percent": 0.8, "vCPU_hours": 0.77, "longest_run": "Our DFT code, r²SCAN+rVV10 single point with band energies (36 atoms, 12 k-points, bands at 55 k-points): 39 s on 16 vCPUs (AMD EPYC)"}, {"method": "SCAN", "program": "VASP 6.6.1", "values": {"formation energy": -1.826}, "volume_above_measured_percent": 2.8}, {"method": "r²SCAN+rVV10, corrected for spin–orbit coupling", "program": "our DFT code", "structure_from": "r²SCAN+rVV10", "spin_orbit_shift_from": {"formation energy": "r²SCAN+rVV10+SOC in our DFT code"}, "values": {"formation energy": -1.865}, "vCPU_hours": 0.15, "longest_run": "Our DFT code, r²SCAN+rVV10+SOC single point with band energies (36 atoms, 8 k-points, bands at 12 k-points): 34 s on 16 vCPUs (AMD EPYC)"}, {"method": "r²SCAN, corrected for spin–orbit coupling", "program": "our DFT code", "structure_from": "r²SCAN", "spin_orbit_shift_from": {"formation energy": "r²SCAN+SOC in our DFT code"}, "values": {"formation energy": -1.831}, "vCPU_hours": 0.15, "longest_run": "Our DFT code, r²SCAN+SOC single point with band energies (36 atoms, 8 k-points, bands at 11 k-points): 34 s on 16 vCPUs (AMD EPYC)"}], "hybrid functionals": [{"method": "B3LYP", "program": "our DFT code", "values": {"formation energy": -1.772}, "volume_above_measured_percent": 9.7, "vCPU_hours": 1.9, "longest_run": "Our DFT code, B3LYP relaxation (36 atoms, 4 k-points, 6 steps): 91 s on 32 vCPUs (Intel Xeon)"}, {"method": "HSE06", "program": "our DFT code", "values": {"formation energy": -1.72}, "volume_above_measured_percent": 3.8, "vCPU_hours": 2.7, "longest_run": "Our DFT code, HSE06 relaxation (36 atoms, 4 k-points, 5 steps): 2.5 min on 32 vCPUs (Intel Xeon)"}, {"method": "HSE06", "program": "VASP 6.6.1", "values": {"formation energy": -1.712}, "volume_above_measured_percent": 3.8}, {"method": "HSE06+D3", "program": "our DFT code", "values": {"formation energy": -1.845}, "volume_above_measured_percent": -2.5, "vCPU_hours": 2.6, "longest_run": "Our DFT code, r²SCAN+rVV10 single point with band energies (36 atoms, 12 k-points, bands at 28 k-points): 1.7 min on 16 vCPUs (Intel Xeon)"}, {"method": "HSEsol", "program": "our DFT code", "values": {"formation energy": -1.747}, "volume_above_measured_percent": -0.8, "vCPU_hours": 10, "longest_run": "Our DFT code, HSEsol relaxation (36 atoms, 4 k-points, 5 steps): 13 min on 32 vCPUs (Intel Xeon)"}, {"method": "PBE0", "program": "our DFT code", "values": {"formation energy": -1.742}, "volume_above_measured_percent": 3.5, "vCPU_hours": 2.3, "longest_run": "Our DFT code, PBE0 relaxation (36 atoms, 4 k-points, 5 steps): 2.0 min on 32 vCPUs (Intel Xeon)"}, {"method": "r²SCAN0", "program": "our DFT code", "values": {"formation energy": -1.896}, "volume_above_measured_percent": 2.5, "vCPU_hours": 2.8, "longest_run": "Our DFT code, r²SCAN single point with band energies (36 atoms, 12 k-points, bands at 34 k-points): 2.9 min on 16 vCPUs (Intel Xeon)"}, {"method": "r²SCANh", "program": "our DFT code", "values": {"formation energy": -1.859}, "volume_above_measured_percent": 3.1, "vCPU_hours": 3.4, "longest_run": "Our DFT code, r²SCANh relaxation (36 atoms, 4 k-points, 5 steps): 4.4 min on 32 vCPUs (Intel Xeon)"}, {"method": "HSE06, corrected for spin–orbit coupling", "program": "our DFT code", "structure_from": "HSE06", "spin_orbit_shift_from": {"formation energy": "r²SCAN+SOC in our DFT code"}, "values": {"formation energy": -1.719}, "vCPU_hours": 1.4, "longest_run": "Our DFT code, r²SCAN+SOC single point with band energies (36 atoms, 8 k-points, bands at 11 k-points): 2.6 min on 16 vCPUs (Intel Xeon)"}]}, "without_a_value": [{"methods": ["AM05 in VASP"], "why": "It ran, and gave no value of this that we count. Its report says: Elemental S couldn't be calculated in AM05, so there is no formation energy."}, {"methods": ["revTPSS in VASP"], "why": "Our set-up doesn't run it."}, {"methods": ["r²SCAN-L in VASP"], "why": "Our set-up doesn't run it."}, {"methods": ["OFR2 in VASP"], "why": "Our set-up doesn't run it."}]}